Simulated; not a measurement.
{"series": "Capture at the (+1/0) level of Al_Zr in Hf₀.₅Zr₀.₅O₂ in hafnia's polar orthorhombic form, with Hf and Zr in alternate (001) planes, alone and with a neighbouring defect", "what_changes": "the neighbour", "about": "These values are gathered from the members' own records, and the series may have further members that aren't given here. A pair of members is compared in the methods that have both. The methods disagree on it if two put it in opposite orders, each by more than any stated margin, and it's otherwise too close to tell if one is within that margin. Signs are counted likewise. A percentage is null where the mean size is within the margin. Agreement between methods doesn't show that they're right.", "quantities": [{"quantity": "the level above the valence band, in eV", "methods_and_checks": ["DFT, in supercells of 120 to 224 sites, with the screened hybrid HSE06, r²SCAN with 1/ε∞ of exact exchange (DD-r²SCAN), the middle-range hybrid HISS and plain r²SCAN. Each has its own band edges and its own curves, along the line between the two charges' minima. A small v is a vacancy. HSE06's levels passed their lab check, missing 55 measured ones, mostly in Si, Ge and GaN, by 0.13 eV on average (10% of the gap), while HISS's and r²SCAN's failed it. HSE06's differences within a host missed by 0.14 eV, nearly their own mean size, its only three in oxides were about 0.4 eV too shallow, and no gate oxide or silicon nitride was checked."], "members": [{"member": "Al_Zr", "note": "Its own record has further notes. It's outside the gap in r²SCAN. The search for starts, in HSE06 or r²SCAN, met a state well under its own lowest Al_Zr(+1), at this charge or another, in which the host had rearranged further or another defect had formed. That state wasn't taken as a start. The search for starts, in HSE06 or r²SCAN, met a state well under its own lowest Al_Zr(0), at this charge or another, in which the host had rearranged further or another defect had formed. That state wasn't taken as a start.", "HSE06": 0.54, "DD-r²SCAN": 0.95, "HISS": 1.06, "r²SCAN": -0.1}, {"member": "Al_Zr–H_i", "note": "Its own record has further notes. It's outside the gap in r²SCAN. The search for starts, in HSE06 or r²SCAN, met a state well under its own lowest Al_Zr–H_i(+1), at this charge or another, in which the host had rearranged further or another defect had formed. That state wasn't taken as a start.", "HSE06": 0.51}, {"member": "Al_Zr–Si_Hf", "note": "Its own record has further notes. The search for starts, in HSE06 or r²SCAN, met a state well under its own lowest Al_Zr–Si_Hf(+1), at this charge or another, in which the host had rearranged further or another defect had formed. That state wasn't taken as a start. The search for starts, in HSE06 or r²SCAN, met a state well under its own lowest Al_Zr–Si_Hf(0), at this charge or another, in which the host had rearranged further or another defect had formed. That state wasn't taken as a start.", "HSE06": 1.03, "DD-r²SCAN": 1.39, "HISS": 1.5, "r²SCAN": 0.39}, {"member": "Al_Zr–Sc_Hf", "note": "Its own record has further notes. Its +1 is a form that was reached from a neighbouring charge, 0.28 eV (5% of the gap) under the search's, and other members may have such a form uncounted. The search for starts, in HSE06 or r²SCAN, met a state well under its own lowest Al_Zr–Sc_Hf(+1), at this charge or another, in which the host had rearranged further or another defect had formed. That state wasn't taken as a start.", "HSE06": 0.69, "DD-r²SCAN": 1.09, "HISS": 1.2, "r²SCAN": 0.08}, {"member": "Al_Zr–Ti_Hf", "note": "Its own record has further notes. It's outside the gap in r²SCAN. The search for starts, in HSE06 or r²SCAN, met a state well under its own lowest Al_Zr–Ti_Hf(+1), at this charge or another, in which the host had rearranged further or another defect had formed. That state wasn't taken as a start. The search for starts, in HSE06 or r²SCAN, met a state well under its own lowest Al_Zr–Ti_Hf(0), at this charge or another, in which the host had rearranged further or another defect had formed. That state wasn't taken as a start.", "HSE06": 0.59, "DD-r²SCAN": 1.0, "HISS": 1.12, "r²SCAN": -0.02}, {"member": "Al_Zr–Ga_Hf", "HSE06": 0.83, "DD-r²SCAN": 1.26, "HISS": 1.38, "r²SCAN": 0.19}, {"member": "Al_Zr–Y_Hf", "note": "Its own record has further notes. It's outside the gap in r²SCAN. The search for starts, in HSE06 or r²SCAN, met a state well under its own lowest Al_Zr–Y_Hf(+1), at this charge or another, in which the host had rearranged further or another defect had formed. That state wasn't taken as a start.", "HSE06": 0.55, "DD-r²SCAN": 0.93, "HISS": 1.01, "r²SCAN": -0.02}, {"member": "Al_Zr–Y_Zr", "note": "Its own record has further notes. It's outside the gap in r²SCAN. The search for starts, in HSE06 or r²SCAN, met a state well under its own lowest Al_Zr–Y_Zr(+1), at this charge or another, in which the host had rearranged further or another defect had formed. That state wasn't taken as a start.", "HSE06": 0.53, "DD-r²SCAN": 0.94, "HISS": 1.05, "r²SCAN": -0.06}, {"member": "Al_Zr–La_Hf", "note": "Its own record has further notes. Its +1 is a form that was reached from a neighbouring charge, 0.49 eV (9% of the gap) under the search's, and other members may have such a form uncounted. The search for starts, in HSE06 or r²SCAN, met a state well under its own lowest Al_Zr–La_Hf(+1), at this charge or another, in which the host had rearranged further or another defect had formed. That state wasn't taken as a start.", "HSE06": 1.1, "DD-r²SCAN": 1.41, "HISS": 1.53, "r²SCAN": 0.44}, {"member": "Al_Zr–Ta_Hf", "note": "Its own record has further notes. The search for starts, in HSE06 or r²SCAN, met a state well under its own lowest Al_Zr–Ta_Hf(+1), at this charge or another, in which the host had rearranged further or another defect had formed. That state wasn't taken as a start.", "HSE06": 0.9, "DD-r²SCAN": 1.33, "HISS": 1.47, "r²SCAN": 0.23}, {"member": "Al_Zr–W_Hf", "HSE06": 3.37, "DD-r²SCAN": 3.64, "HISS": 3.73, "r²SCAN": 2.75}]}, {"quantity": "the mean of the two charges' relaxation energies, in eV", "methods_and_checks": ["DFT, in supercells of 120 to 224 sites, with the screened hybrid HSE06, r²SCAN with 1/ε∞ of exact exchange (DD-r²SCAN), the middle-range hybrid HISS and plain r²SCAN. Each has its own band edges and its own curves, along the line between the two charges' minima. A small v is a vacancy. These missed their lab check: 20 in HSE06, mostly in GaN, were too large by 0.17 eV on average (53% of their mean), as an offset and not a factor, though changes within a host were good to 28%."], "members": [{"member": "Al_Zr", "note": "Its own record has further notes. HSE06's, DD-r²SCAN's and r²SCAN's rest on an extended curve.", "HSE06": 1.18, "DD-r²SCAN": 1.29, "HISS": 1.43}, {"member": "Al_Zr–H_i", "note": "Its own record has further notes. HSE06's and r²SCAN's rest on an extended curve.", "HSE06": 1.47}, {"member": "Al_Zr–Si_Hf", "note": "Its own record has further notes. HSE06's, DD-r²SCAN's, HISS's and r²SCAN's rest on an extended curve.", "HSE06": 1.58, "HISS": 1.79}, {"member": "Al_Zr–Sc_Hf", "note": "Its own record has further notes. Its +1 is a form that was reached from a neighbouring charge, 0.28 eV (5% of the gap) under the search's, and other members may have such a form uncounted. HSE06's, DD-r²SCAN's and r²SCAN's rest on an extended curve.", "HSE06": 1.17, "DD-r²SCAN": 1.28, "HISS": 1.41}, {"member": "Al_Zr–Ti_Hf", "note": "Its own record has further notes. HSE06's, DD-r²SCAN's and r²SCAN's rest on an extended curve.", "HSE06": 1.19, "DD-r²SCAN": 1.31, "HISS": 1.45, "r²SCAN": 0.74}, {"member": "Al_Zr–Ga_Hf", "note": "HSE06's, DD-r²SCAN's and r²SCAN's rest on an extended curve.", "HSE06": 1.38, "DD-r²SCAN": 1.49, "HISS": 1.61, "r²SCAN": 1.11}, {"member": "Al_Zr–Y_Hf", "note": "Its own record has further notes. HSE06's, DD-r²SCAN's and r²SCAN's rest on an extended curve.", "HSE06": 1.17, "DD-r²SCAN": 1.24, "HISS": 1.36}, {"member": "Al_Zr–Y_Zr", "note": "Its own record has further notes. HSE06's, DD-r²SCAN's and r²SCAN's rest on an extended curve.", "HSE06": 1.13, "DD-r²SCAN": 1.24, "HISS": 1.38}, {"member": "Al_Zr–La_Hf", "note": "Its own record has further notes. Its +1 is a form that was reached from a neighbouring charge, 0.49 eV (9% of the gap) under the search's, and other members may have such a form uncounted. HSE06's, DD-r²SCAN's and r²SCAN's rest on an extended curve.", "HSE06": 1.38, "DD-r²SCAN": 1.43, "HISS": 1.58, "r²SCAN": 1.1}, {"member": "Al_Zr–Ta_Hf", "note": "Its own record has further notes. HSE06's and r²SCAN's rest on an extended curve.", "HSE06": 1.42, "DD-r²SCAN": 1.48, "HISS": 1.61, "r²SCAN": 1.18}, {"member": "Al_Zr–W_Hf", "HSE06": 0.98, "DD-r²SCAN": 1.01, "HISS": 1.07, "r²SCAN": 0.87}]}, {"quantity": "the classical barrier to capturing an electron, in eV, where the level is in the gap and the curves give one under 2.5", "methods_and_checks": ["DFT, in supercells of 120 to 224 sites, with the screened hybrid HSE06, r²SCAN with 1/ε∞ of exact exchange (DD-r²SCAN), the middle-range hybrid HISS and plain r²SCAN. Each has its own band edges and its own curves, along the line between the two charges' minima. A small v is a vacancy. These missed their lab check: half of 16 in HSE06 were 0.12 to 2.3 eV where the measured activation energy is under 0.09, so a high one doesn't show that the real capture is slow."], "members": [{"member": "Al_Zr", "note": "Its own record has further notes. HSE06's is over 2.5."}, {"member": "Al_Zr–H_i", "note": "Its own record has further notes."}, {"member": "Al_Zr–Si_Hf", "note": "Its own record has further notes. HSE06's, DD-r²SCAN's and HISS's rest on an extended curve."}, {"member": "Al_Zr–Sc_Hf", "note": "Its own record has further notes. Its +1 is a form that was reached from a neighbouring charge, 0.28 eV (5% of the gap) under the search's, and other members may have such a form uncounted. HSE06's is over 2.5."}, {"member": "Al_Zr–Ti_Hf", "note": "Its own record has further notes. HSE06's is over 2.5."}, {"member": "Al_Zr–Ga_Hf", "note": "HSE06's is over 2.5."}, {"member": "Al_Zr–Y_Hf", "note": "Its own record has further notes."}, {"member": "Al_Zr–Y_Zr", "note": "Its own record has further notes. HSE06's is over 2.5."}, {"member": "Al_Zr–La_Hf", "note": "Its own record has further notes. Its +1 is a form that was reached from a neighbouring charge, 0.49 eV (9% of the gap) under the search's, and other members may have such a form uncounted."}, {"member": "Al_Zr–Ta_Hf", "note": "Its own record has further notes."}, {"member": "Al_Zr–W_Hf", "note": "HSE06's, DD-r²SCAN's and HISS's rest on an extended curve."}]}, {"quantity": "the classical barrier to capturing a hole, in eV, where the level is in the gap and the curves give one under 2.5", "methods_and_checks": ["DFT, in supercells of 120 to 224 sites, with the screened hybrid HSE06, r²SCAN with 1/ε∞ of exact exchange (DD-r²SCAN), the middle-range hybrid HISS and plain r²SCAN. Each has its own band edges and its own curves, along the line between the two charges' minima. A small v is a vacancy. These missed their lab check: half of 16 in HSE06 were 0.12 to 2.3 eV where the measured activation energy is under 0.09, so a high one doesn't show that the real capture is slow."], "members": [{"member": "Al_Zr", "note": "Its own record has further notes. HSE06's and DD-r²SCAN's rest on an extended curve.", "HSE06": 0.08, "DD-r²SCAN": 0.02, "HISS": 0.02}, {"member": "Al_Zr–H_i", "note": "Its own record has further notes. HSE06's rests on an extended curve."}, {"member": "Al_Zr–Si_Hf", "note": "Its own record has further notes. HSE06's, DD-r²SCAN's, HISS's and r²SCAN's rest on an extended curve.", "HSE06": 0.05, "DD-r²SCAN": 0.01, "HISS": 0.02}, {"member": "Al_Zr–Sc_Hf", "note": "Its own record has further notes. Its +1 is a form that was reached from a neighbouring charge, 0.28 eV (5% of the gap) under the search's, and other members may have such a form uncounted. HSE06's, DD-r²SCAN's and r²SCAN's rest on an extended curve.", "HSE06": 0.04, "DD-r²SCAN": 0.0, "HISS": 0.01}, {"member": "Al_Zr–Ti_Hf", "note": "Its own record has further notes. HSE06's, DD-r²SCAN's and HISS's rest on an extended curve.", "HSE06": 0.07, "DD-r²SCAN": 0.01, "HISS": 0.02}, {"member": "Al_Zr–Ga_Hf", "note": "HSE06's, DD-r²SCAN's, HISS's and r²SCAN's rest on an extended curve.", "HSE06": 0.04, "DD-r²SCAN": 0.0, "HISS": 0.01}, {"member": "Al_Zr–Y_Hf", "note": "Its own record has further notes. HSE06's, DD-r²SCAN's and HISS's rest on an extended curve.", "HSE06": 0.06, "DD-r²SCAN": 0.01, "HISS": 0.02}, {"member": "Al_Zr–Y_Zr", "note": "Its own record has further notes. HSE06's and DD-r²SCAN's rest on an extended curve.", "HSE06": 0.07, "DD-r²SCAN": 0.01, "HISS": 0.02}, {"member": "Al_Zr–La_Hf", "note": "Its own record has further notes. Its +1 is a form that was reached from a neighbouring charge, 0.49 eV (9% of the gap) under the search's, and other members may have such a form uncounted. HSE06's, DD-r²SCAN's, HISS's and r²SCAN's rest on an extended curve.", "HSE06": 0.01, "DD-r²SCAN": 0.0, "HISS": 0.0, "r²SCAN": 0.08}, {"member": "Al_Zr–Ta_Hf", "note": "Its own record has further notes. HSE06's, DD-r²SCAN's and r²SCAN's rest on an extended curve.", "HSE06": 0.04, "DD-r²SCAN": 0.0, "HISS": 0.0}, {"member": "Al_Zr–W_Hf"}]}]}